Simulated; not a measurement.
{"material": "amorphous As₃₈Si₂₉Se₃₃", "family": "selector and phase-change alloys", "design": {"base": "As", "second": "Se", "second_percent": 33, "third": "Si", "third_percent": 29, "fourth": null, "fourth_percent": 0}, "nominal_atomic_percent": {"As": 38.0, "Se": 33.0, "Si": 29.0}, "method": "One cell of this glass, which learned potentials quenched from the melt and DFT then relaxed. One cell's values scatter about the glass's. The melts were cooled under a load, which was chosen to bring six trial glasses near their measured densities. So fast a quench leaves more disorder than a real glass has, and the composition may really crystallise or unmix. VASP then calculated the cells in r²SCAN+rVV10 at one k-point, without spin. A cell counts as relaxed if no force is over 0.15 eV/Å. A learned potential proposes how the ions follow a strain or a field, and directions in which it slides are pinned. That can leave one cell's modulus a fifth too high. The moduli are Voigt's averages, an upper bound. Neighbours are counted within 0.4 Å of the sum of their covalent radii but not across four-membered rings, and their means are over the atoms. The mean bond length averages each kind of bond's median. The formation energy is from the elements' crystals and molecules, whose runs had their own cutoff and k-meshes, with no correction. The electrons' responses are plain r²SCAN's. The spectrum is of independent electrons on a finer mesh, with the empty bands raised by HSE06's shift. Tauc's line is fitted where α is 100,000 to 400,000 per cm. The index is at 1550 nm, from that spectrum alone. The index leaves out the defects' absorption, below the Tauc gap or under 0.25 eV in r²SCAN. A nearly gapless cell's index can be a fifth from the others'.", "check_against_measurements": {"summary": "Against measurements on chalcogenide films and glasses, this method's mean error, and its root-mean-square error in a change, were: density 3% low and 4% (32 cases, and 1 with no value); Young's modulus 14% low and 20% (32 cases); index 7% high and 11% (18 cases); dielectric constant κ 4% high and 24% (8 cases, and 2 with no value); Tauc gap 22% low and 29% (27 cases). Over amorphous materials of all sorts, they were 1% high and 2% for 50 bond lengths, and 1% high and 13% for 53 coordination numbers. Between like materials the Tauc gap did no better than predicting no change. There were too few cases to judge dielectric constant κ. No formation energy or thermal conductivity was compared.", "properties": {"density": {"bar": "met", "least_change_taken_as_resolved": "10%"}, "Young's modulus": {"bar": "missed, with an error in a change of 20%, against a bar of 13% and 44% for predicting no change", "least_change_taken_as_resolved": "22%"}, "refractive index": {"bar": "missed, with an error in a change of 11%, against a bar of 3.5% and 22% for predicting no change", "least_change_taken_as_resolved": "13%"}, "mean bond length": {"bar": "missed, with an error in a change of 2.7% among films, against a bar of 2% and 22% for predicting no change", "least_change_taken_as_resolved": "4%"}, "mean coordination number": {"bar": "missed, with an error in a change of 13% (15% among films), against a bar of 10% and 69% for predicting no change", "least_change_taken_as_resolved": "17%"}}, "failed": {"Tauc gap, between like materials": "an error in a change of 29%, against a bar of 9% and 24% for predicting no change"}}, "atoms_in_the_cell": {"As": 38, "Se": 33, "Si": 29}, "density_g_per_cm3": 3.726, "youngs_modulus_gpa": 24.828, "mean_coordination": 2.94, "mean_bond_length_angstrom": 2.373, "formation_energy_ev_per_atom": -0.153, "bulk_modulus_gpa": 18.299, "shear_modulus_gpa": 9.745, "failures": [], "structure_from_the_learned_potential": {"cubic_cell_side_angstrom": 14.034, "positions_angstrom": {"As": [[2.5, 3.588, 5.541], [8.35, 9.57, 7.312], [10.225, 4.546, 7.912], [1.348, 0.776, 6.822], [3.808, 12.788, 0.323], [5.956, 2.112, 1.445], [7.293, 11.28, 10.895], [4.718, 10.986, 1.713], [7.132, 1.455, 3.572], [8.751, 3.434, 11.236], [8.096, 2.154, 0.135], [8.326, 4.508, 13.412], [5.025, 10.652, 5.415], [10.678, 4.74, 10.328], [6.154, 4.483, 4.953], [13.283, 13.46, 7.052], [3.728, 4.742, 1.994], [3.863, 0.32, 3.88], [6.223, 6.027, 6.864], [6.933, 4.126, 9.761], [13.772, 8.582, 13.812], [1.875, 13.747, 12.184], [1.969, 6.471, 2.33], [0.327, 0.308, 10.326], [2.631, 13.184, 5.616], [10.546, 10.609, 12.919], [3.072, 7.268, 4.442], [0.102, 2.798, 10.168], [5.217, 8.792, 13.234], [8.16, 5.808, 8.42], [4.835, 9.119, 9.429], [1.701, 10.415, 6.337], [8.293, 7.771, 10.944], [9.177, 4.874, 2.485], [5.979, 5.145, 13.244], [4.974, 10.544, 11.515], [0.464, 4.509, 2.478], [5.53, 6.331, 1.409]], "Se": [[10.709, 0.984, 9.347], [7.767, 7.945, 3.855], [7.335, 9.171, 0.247], [6.606, 13.208, 7.261], [2.615, 4.992, 7.476], [12.962, 12.773, 4.774], [9.693, 1.196, 5.937], [5.9, 0.433, 11.991], [3.346, 2.854, 13.146], [11.032, 1.793, 2.666], [10.45, 11.428, 10.317], [11.699, 2.284, 12.828], [4.593, 6.876, 10.231], [10.765, 6.662, 13.283], [13.458, 11.874, 1.157], [7.179, 2.214, 8.341], [12.991, 2.588, 5.656], [1.488, 8.413, 7.767], [12.021, 10.113, 7.252], [3.731, 1.913, 9.488], [13.564, 6.17, 5.836], [13.177, 8.992, 3.649], [12.42, 5.642, 2.172], [0.938, 1.161, 1.653], [3.378, 12.257, 8.99], [10.388, 9.784, 1.426], [7.616, 12.774, 0.845], [0.181, 10.964, 9.902], [10.032, 4.823, 4.767], [8.71, 11.824, 4.354], [0.372, 5.254, 12.869], [12.057, 8.018, 10.29], [2.638, 9.829, 1.913]], "Si": [[10.917, 2.712, 4.735], [0.218, 10.858, 4.437], [7.213, 11.334, 6.043], [0.274, 4.289, 4.831], [3.742, 1.166, 11.657], [7.076, 5.764, 3.164], [1.683, 6.737, 6.3], [13.957, 11.286, 7.664], [12.868, 6.408, 0.09], [1.266, 11.57, 2.493], [11.77, 2.639, 10.526], [3.923, 5.079, 4.32], [7.409, 7.829, 6.044], [5.091, 12.308, 3.654], [6.168, 7.124, 11.886], [9.437, 2.293, 7.945], [8.879, 2.493, 2.306], [12.613, 9.762, 1.534], [5.792, 0.048, 0.252], [13.842, 3.04, 12.527], [12.076, 10.16, 9.527], [8.408, 9.719, 12.343], [7.201, 9.347, 9.514], [2.479, 13.554, 2.135], [1.424, 1.648, 13.511], [11.766, 8.575, 12.491], [4.447, 12.422, 6.946], [2.24, 0.268, 8.918], [7.252, 13.115, 3.107]]}}, "structure_relaxed_by_dft": {"cubic_cell_side_angstrom": 14.084, "positions_angstrom": {"As": [[2.557, 3.549, 5.57], [8.398, 9.622, 7.329], [10.2, 4.659, 7.979], [1.329, 0.745, 6.835], [3.826, 12.797, 0.312], [5.923, 2.118, 1.454], [7.301, 11.335, 10.939], [4.779, 11.01, 1.675], [7.127, 1.471, 3.584], [8.719, 3.399, 11.29], [8.079, 2.212, 0.149], [8.332, 4.555, 13.451], [5.051, 10.699, 5.42], [10.646, 4.753, 10.399], [6.18, 4.55, 5.046], [13.31, 13.481, 7.058], [3.752, 4.748, 1.992], [3.869, 0.271, 3.894], [6.232, 6.157, 6.896], [6.898, 4.083, 9.802], [13.81, 8.603, 13.864], [1.836, 13.79, 12.238], [1.988, 6.485, 2.356], [0.308, 0.312, 10.367], [2.626, 13.195, 5.633], [10.585, 10.695, 12.96], [3.096, 7.264, 4.48], [0.111, 2.826, 10.222], [5.265, 8.836, 13.306], [8.101, 5.834, 8.534], [4.857, 9.149, 9.472], [1.713, 10.44, 6.349], [8.342, 7.809, 10.956], [9.2, 4.867, 2.534], [5.98, 5.182, 13.295], [4.995, 10.574, 11.562], [0.477, 4.521, 2.475], [5.561, 6.347, 1.42]], "Se": [[10.79, 1.044, 9.324], [7.806, 7.964, 3.837], [7.414, 9.21, 0.227], [6.617, 13.188, 7.356], [2.715, 4.988, 7.488], [13.027, 12.821, 4.765], [9.715, 1.243, 5.932], [5.919, 0.46, 12.069], [3.312, 2.869, 13.146], [11.025, 1.779, 2.663], [10.42, 11.415, 10.269], [11.711, 2.303, 12.844], [4.642, 6.905, 10.268], [10.76, 6.753, 13.395], [13.564, 11.901, 1.162], [7.242, 2.228, 8.348], [13.067, 2.55, 5.616], [1.452, 8.434, 7.804], [12.084, 10.109, 7.253], [3.754, 1.823, 9.521], [13.673, 6.12, 5.892], [13.256, 9.029, 3.67], [12.488, 5.701, 2.229], [0.995, 1.182, 1.676], [3.344, 12.234, 8.995], [10.464, 9.917, 1.417], [7.628, 12.833, 0.838], [0.144, 11.035, 9.915], [10.137, 4.856, 4.781], [8.745, 11.91, 4.393], [0.305, 5.274, 12.937], [12.114, 8.055, 10.37], [2.695, 9.854, 1.916]], "Si": [[10.985, 2.727, 4.73], [0.251, 10.912, 4.44], [7.236, 11.374, 6.065], [0.331, 4.265, 4.836], [3.736, 1.138, 11.716], [7.103, 5.768, 3.208], [1.727, 6.744, 6.358], [14.001, 11.309, 7.663], [12.864, 6.453, 0.122], [1.317, 11.583, 2.5], [11.813, 2.684, 10.548], [3.938, 5.068, 4.341], [7.47, 7.906, 6.033], [5.14, 12.329, 3.645], [6.216, 7.178, 11.928], [9.5, 2.365, 7.94], [8.878, 2.506, 2.333], [12.689, 9.796, 1.548], [5.789, 0.049, 0.269], [13.87, 3.051, 12.582], [12.093, 10.171, 9.539], [8.472, 9.77, 12.353], [7.242, 9.398, 9.518], [2.502, 13.58, 2.121], [1.401, 1.652, 13.556], [11.786, 8.643, 12.564], [4.451, 12.46, 6.973], [2.227, 0.212, 8.932], [7.284, 13.19, 3.119]]}}, "run_times": ["melt and quench on a learned NEP in LAMMPS, and an anneal on PET-MAD-S 1.6, 6 runs (100 atoms): 1,059 to 1,905 s each on 4 vCPUs (AMD EPYC).", "r²SCAN+rVV10 relaxation in VASP, 6 runs (100 atoms): 368 to 755 s each on 16 vCPUs (AMD EPYC, Intel Xeon).", "r²SCAN response to a field in VASP (100 atoms): 1,552 s on 16 vCPUs (AMD EPYC).", "r²SCAN+rVV10 force constants in VASP (100 atoms): 609 s on 16 vCPUs (AMD EPYC).", "r²SCAN+rVV10 elastic constants in VASP, 6 runs (100 atoms): 642 to 1,315 s each on 16 vCPUs (AMD EPYC, Intel Xeon).", "HSE06 levels in VASP, 4 runs (100 atoms): 108 to 162 s each on 16 vCPUs (AMD EPYC, Intel Xeon).", "r²SCAN optical spectrum in VASP, 4 runs (100 atoms): 531 to 1,189 s each on 16 vCPUs (AMD EPYC).", "r²SCAN response to a field in VASP, with no result, 3 runs: 76 to 6,227 s each on 16 vCPUs (AMD EPYC)."]}